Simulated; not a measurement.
{"formula": "Mg2InTaO6", "space_group": "R3", "property": "surface energy and band edges", "of": {"face": "(1 0 -1 1)", "terminations": ["O, with In at 0.43 Å beneath it as cut", "O, with Mg at 0.31 Å beneath it as cut"]}, "method": {"name": "r²SCAN on a slab", "program": "dft"}, "notes": ["The cut breaks 11.6 Mg–O (2.07 to 2.21 Å), 7.7 In–O (2.09 to 2.27 Å) and 3.9 Ta–O (2.06 Å) bonds per nm², for the two new faces together.", "The slab's two sides differ, so its energy and stress are their means, and any pair of numbers is in the order of the terminations.", "The slab is bare and stoichiometric. A learned potential (PET-OMat) chose its cut.", "The values leave out spin–orbit coupling.", "The remaining notes are on the crystal's structure and ground state.", "In a wide-gap oxide of Ti, V, Nb, Ta, Mo or W, the gap in r²SCAN is typically 0 to 15% below the measured edge of absorption, by our tests."], "caution": "Some of these results are doubtful; see the notes after them.", "values": {"mean_surface_energy_J_per_m2": null, "ionisation_energy_eV": null, "electron_affinity_eV": null}, "structure": {"cell": {"a": 5.241, "c": 14.131}, "sites": [["Mg", "3a", 0, 0, 0], ["Mg", "3a", 0, 0, 0.5003], ["In", "3a", 0, 0, 0.2135], ["Ta", "3a", 0, 0, 0.7071], ["O", "9b", 0.009, 0.7143, 0.6087], ["O", "9b", 0.0275, 0.3421, 0.7699]], "relaxed_in": "r²SCAN", "starting_structure": "a calculated one, made by putting other elements into a structure from the Materials Project or the Crystallography Open Database and relaxing it with the learned potential PET-OMat", "slab": {"atoms": 50, "thickness_A": 21.6, "surface_cell": {"a": 5.24, "b": 5.6, "gamma": 117.9}}}, "ground_state": {"method": "r²SCAN", "program": "dft", "energy_above_hull_meV_per_atom": 21, "magnetic_order": "none"}, "notes_on_the_results": {"notes": ["As cut, the slab has an electric field inside, from a polar cut or from charge that passes between its sides, and it wasn't relaxed. Another termination of this face needn't have one. Such a field tilts a slab's levels, and makes its energy depend on its thickness. So its figures are unreliable, and none is given as a value."], "on_the_method": {"known_error": "None applies, since it gives no value."}}, "run_times": {"this_property": ["The learned potential PET-OMat, first guess at the structure, which DFT may not use (10 atoms): 10 s on 4 vCPUs (AMD EPYC).", "The learned potential PET-OMat, screening and relaxations of candidate slabs, 6 runs (at most 128 atoms): from 86 s (1 face) to 8.8 min (14 faces) on 16 vCPUs, summing to 20 min.", "r²SCAN single point, 19 runs: from 14 s (40 atoms, 12 k-points, cell with vacuum) to 5.6 min (90 atoms, 55 k-points, cell with vacuum) on 16 vCPUs, summing to 25 min.", "r²SCAN single point, 8 runs: from 6 s (10 atoms, 108 k-points) to 25 s (20 atoms, 63 k-points) on 4 vCPUs (AMD EPYC), summing to 89 s.", "r²SCAN relaxation in a fixed cell, 2 runs (9 k-points, cell with vacuum, 6 steps): 23 s (40 atoms) and 32 s (60 atoms) on 16 vCPUs (AMD EPYC).", "r²SCAN single point with band energies (60 atoms, 12 k-points, bands at 29 k-points, cell with vacuum): 57 s on 16 vCPUs (AMD EPYC).", "r²SCAN single point with band energies (10 atoms, 4×4×4 k-mesh, bands at 1 k-point): 5 s on 4 vCPUs (AMD EPYC).", "HSE06 single point with band energies (10 atoms, 4×4×4 k-mesh, bands at 3 k-points): 16 s on 16 vCPUs (AMD EPYC).", "HSE06 single point (40 atoms, 6 k-points, cell with vacuum): 70 s on 16 vCPUs (Intel Xeon).", "Together these used 13 vCPU-hours.", "These runs were for 7 cuts of its faces together."]}}